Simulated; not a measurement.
{"formula": "Y4CoIn3", "space_group": "P4/mmm", "property": "optical response and colour of a metal", "method": {"name": "r²SCAN", "program": "dft", "known_error": "In our tests on 21 metals, its reflectance near 633 nm missed the measured one by 4 percentage points in the median, but by 19 to 28 in copper, TiN and AuAl₂, and in an earlier test by 38 in VN."}, "notes": ["The spectrum is that of independent particles, without local fields or spin–orbit coupling. The free electrons' damping isn't calculated, but taken as 0.1 eV. The transitions between bands are smeared by 0.1 eV, and their lifetimes, which would smooth peaks and dips, are left out.", "A reflectance is a flat surface's at normal incidence, and the colour is that of its mirror reflection in daylight. They and ε are means over polarisations. The film is free-standing and has that mean ε, and the sunlight is AM1.5G. The sphere is far smaller than the wavelength, and a value for a range is a mean over photon energy. The dip is the lowest clear local minimum from 390 to 750 nm, and its place is only rough.", "These are the figures of the magnetic order that is given, and can change much with that order. The plasma energy and colour can be far off if the moments are false.", "The lowest plasmon is taken as the first energy at which ε₁ rises through zero with an ε₂ under 2, or under 5 if that zero is sharp. The strongest peak of energy loss can lie far higher. Over 8 eV ε₁ often grazes zero, so the plasmon can be many eV wide, and another zero could have counted. Its energy hasn't been tested against measurement.", "The remaining notes are on the crystal's structure and ground state.", "r²SCAN puts the magnetic metals Cr, Fe and Co too low in energy beside many of their compounds, so one that has been made can seem unstable, most of all where that element is among its competing phases.", "r²SCAN can give a metal moments that are too large, or that the real one lacks, and can choose the wrong order."], "structure": {"cell": {"a": 3.519, "c": 16.035}, "sites": [["Y", "2g", 0, 0, 0.1016], ["Y", "2g", 0, 0, 0.3663], ["Co", "1c", 0.5, 0.5, 0], ["In", "1d", 0.5, 0.5, 0.5], ["In", "2h", 0.5, 0.5, 0.2342]], "relaxed_in": "r²SCAN", "starting_structure": "a calculated one from the Alexandria database"}, "values": {"unscreened_plasma_energy_of_free_electrons_eV": 3.5, "least_unscreened_plasma_energy_over_polarisations_eV": 1.81, "polarisation_of_plasmon_and_onset": "across c", "lowest_plasmon_eV": 12.4, "interband_onset_eV": null, "reflectance_percent": {"450 nm": 56, "550 nm": 50, "633 nm": 51, "650 nm": 52}, "permittivity_at_633_nm": {"ε1": 1.8, "ε2": 19}, "dip_in_reflectance": {"wavelength_nm": 580, "reflectance_percent": 49}, "interband_ε2": {"0.5 eV": 28, "0.75 eV": 35, "1 eV": 28, "1.25 eV": 21, "1.5 eV": 22, "2 eV": 18, "3 eV": 14, "5 eV": 6.8}, "colour_CIELAB": {"L*": 77, "a*": 1, "b*": -5, "C*": 5}, "sunlight_absorbed_by_an_opaque_piece_percent": 45, "daylight_through_a_10_nm_film_percent": 23, "width_of_hyperbolic_range_eV": 0.0, "absorption_of_a_small_sphere_in_water_um2_per_um3": {"400 to 700 nm": 14, "700 to 1350 nm": 5.6}, "mean_interband_ε2_from_800_to_2500_nm": 27}, "ground_state": {"method": "r²SCAN", "program": "dft", "energy_above_hull_meV_per_atom": 16, "magnetic_order": "ferromagnetic"}, "notes_on_the_results": {"notes": ["The free electrons' plasma energy is 3.50 eV (4.1 across c and 1.8 along c). The plasmon is given for light polarised across c, where the crystal conducts best. That polarisation's ε₁ first rises through zero at 1.01 eV, but with an ε₂ of 23 that is too damped to count as a plasmon. The lowest zero that is sharp, or has little loss, is the plasmon at 12.40 eV.", "Up to 8 eV, the mean ε₂ of the transitions between bands has a local peak of 36 at 0.8 eV. For light polarised across c, the ε₂ of the transitions between bands is already over 1 at 0.3 eV, the lowest energy that is looked at, so no onset is given. A clear window, in which it stays under 1 just above the plasmon, is looked for only where the plasmon lies under 5 eV.", "The absorption of a small sphere of it in water has no strong, clear peak between 0.5 and 5 eV, but rises to 77 μm² per μm³ by 5 eV. The sphere's plasmon needs ε₁ near −3.5 and a small ε₂.", "From 0.3 eV, the lowest energy that is looked at, to 0.93 eV, ε₁ is negative for one polarisation and positive for another, and that is the widest of several such stretches. But to count as hyperbolic it has to be larger in size than ε₂ in both, and no such range is 0.05 eV wide. Within that stretch it comes nearest at 0.60 eV, where ε is −12 + 27i across c and 20 + 49i along c."]}, "run_times": {"this_property": ["r²SCAN single point with independent-particle optics (8 atoms, 484 k-points, 242-point k-mesh for the optics, 134 bands, k·p interpolation between the k-points, spin-polarised): 3.0 min on 4 vCPUs (AMD EPYC)."]}}